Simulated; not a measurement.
{"formula": "BaPtTeO6", "space_group": "P312", "property": "lattice thermal conductivity", "of": {"temperature_K": 300}, "method": {"name": "the phonons' Boltzmann equation with three-phonon, four-phonon and isotope scattering, and wave-like tunnelling between branches, on forces from r²SCAN", "program": "The DFT code, phono3py 4.13 and FourPhonon 1.3, with our own scripts for the force constants", "known_error": "In our test of r²SCAN near 300 K on 44 crystals that are bonded in three dimensions, it lay typically 13% above single crystals' measured values and 50% above polycrystals', and one in ten was off by a factor of 2."}, "notes": ["The crystal is taken as perfectly ordered, and any mixing of its elements on one kind of site, as in a solid solution, would usually lower the conductivity, and greatly if their masses differ widely.", "The conductivity is a mean over directions, for the perfect lattice as it is at 0 K, whether or not that survives to this temperature.", "The force constants were fitted to the forces in 158 randomly displaced supercells, with Born charges found by perturbation theory with r²SCAN.", "The strongest bonds set the cubic forces' share, which says little of a loosely held atom.", "The carriers' medians are weighted by the heat that each mode carries, and that of the free path needn't be the product of the other two. These medians follow whichever modes still carry the heat, so more scattering can raise them.", "The carriers' speed along a direction is only its part that way, and the figures that name no direction are of the mean.", "Branches are counted from the lowest at each wavevector.", "The phonons' mesh has 1,089 wavevectors, and a listed mode's share of the heat is that of all its equivalent wavevectors together. The modes nearest Γ also stand for the longer waves that the mesh misses, so their shares, and those of the lowest frequencies, depend on the mesh.", "Tunnelling between branches is in the conductivity, and is left out of the shares of the heat and of the medians.", "The grains' walls are taken to scatter every phonon. The values by axis within one grain include tunnelling.", "Wavevectors q are in the reciprocal axes of the conventional cell.", "The values leave out spin–orbit coupling.", "The remaining notes are on the crystal's structure and ground state.", "In our tests on compounds of Rh, Ir, Pd, Pt or Au with oxygen or a halogen, the gap in r²SCAN was typically 30 to 50% narrower than HSE06's, which may itself be too wide.", "With spin–orbit coupling a gap in r²SCAN is usually too narrow, so it needn't be nearer the real one than the gap without."], "values": {"conductivity_W_per_m_K": 8.3, "conductivity_by_axis_W_per_m_K": {"a": 10, "b": 10, "c": 4.2}, "isotopically_pure_conductivity_W_per_m_K": 8.4, "conductivity_in_100_nm_grains_W_per_m_K": 5.8, "conductivity_by_axis_within_one_100_nm_grain_W_per_m_K": {"a": 7.4, "b": 7.4, "c": 2.7}, "frequency_below_which_heat_is_carried_in_100_nm_grains_cm-1": {"50%": 79, "90%": 212}, "percent_of_heat_by_the_lowest_three_branches_in_100_nm_grains": 56, "lattice_thermal_diffusivity_mm2_per_s": 4.2, "isochoric_heat_capacity_MJ_per_m3_K": 2.0, "heat_carriers": {"median_free_path_nm": 29, "median_speed_km_per_s": 2.4, "median_lifetime_ps": 14, "percent_of_heat_capacity_that_carries_half_the_heat": 3.8}, "heat_carriers_along_the_best_direction": {"median_speed_km_per_s": 2.0, "median_lifetime_ps": 13, "percent_of_heat_capacity_that_carries_half_the_heat": 2.4}, "heat_carriers_along_the_worst_direction": {"median_speed_km_per_s": 1.6, "median_lifetime_ps": 19, "percent_of_heat_capacity_that_carries_half_the_heat": 0.71}, "frequency_below_which_heat_is_carried_cm-1": {"50%": 67, "90%": 176}, "percent_of_heat_by_frequency_cm-1": {"0 to 50": 30, "50 to 100": 40, "100 to 150": 12, "150 to 200": 8, "200 to 250": 3, "250 to 300": 3, "over 300": 2}, "percent_of_heat_by_branch": {"1": 17, "2": 22, "3": 27, "4": 5, "5": 3, "6": 7, "7 to 27": 20}, "modes_that_carry_the_most_heat": [{"branch": 3, "at": "q = (1/11, 0, 0)", "equivalent_wavevectors": 6, "frequency_cm-1": 36, "speed_km_per_s": 5.3, "lifetime_ps": 76, "percent_of_heat": 7.7}, {"branch": 2, "at": "q = (1/11, 0, 1/9)", "equivalent_wavevectors": 12, "frequency_cm-1": 24, "speed_km_per_s": 2.5, "lifetime_ps": 74, "percent_of_heat": 3.0}, {"branch": 3, "at": "q = (1/11, 0, 1/9)", "equivalent_wavevectors": 12, "frequency_cm-1": 43, "speed_km_per_s": 4.8, "lifetime_ps": 17, "percent_of_heat": 2.4}, {"branch": 3, "at": "q = (0, 0, 1/9)", "equivalent_wavevectors": 2, "frequency_cm-1": 27, "speed_km_per_s": 4.1, "lifetime_ps": 82, "percent_of_heat": 1.7}, {"branch": 3, "at": "q = (1/11, 1/11, 0)", "equivalent_wavevectors": 6, "frequency_cm-1": 61, "speed_km_per_s": 4.8, "lifetime_ps": 27, "percent_of_heat": 1.7}, {"branch": 3, "at": "q = (2/11, 0, 1/9)", "equivalent_wavevectors": 12, "frequency_cm-1": 72, "speed_km_per_s": 4.1, "lifetime_ps": 20, "percent_of_heat": 1.6}, {"branch": 1, "at": "q = (1/11, 0, 1/9)", "equivalent_wavevectors": 12, "frequency_cm-1": 22, "speed_km_per_s": 2.8, "lifetime_ps": 28, "percent_of_heat": 1.3}, {"branch": 3, "at": "q = (2/11, 0, 0)", "equivalent_wavevectors": 6, "frequency_cm-1": 70, "speed_km_per_s": 4.4, "lifetime_ps": 25, "percent_of_heat": 1.2}], "heat_capacity_weighted_anharmonic_linewidth_percent_of_frequency": 0.77, "cubic_forces_at_classical_thermal_displacements_percent_of_harmonic": 13, "four_phonon_percent_of_heat_carrying_phonons_scattering": 6, "tunnelling_percent_of_conductivity": 2}, "structure": {"cell": {"a": 5.255, "c": 5.831}, "sites": [["Ba", "1a", 0, 0, 0], ["Pt", "1d", "1/3", "2/3", 0.5], ["Te", "1f", "2/3", "1/3", 0.5], ["O", "6l", 0.3773, 0.01, 0.6865]], "relaxed_in": "r²SCAN", "starting_structure": "a calculated one, made by putting other elements into a structure from the Materials Project or the Crystallography Open Database and relaxing it with the learned potential PET-OMat"}, "ground_state": {"method": "r²SCAN", "program": "dft", "energy_above_hull_meV_per_atom": 0, "magnetic_order": "none"}, "notes_on_the_results": {"notes": ["The conductivity would be 6% higher without four-phonon scattering, and unchanged in the relaxation-time approximation.", "Our own correction for the longest sound waves, which phono3py's mesh samples poorly, gives 8% of the conductivity.", "By the fitted force constants, the lowest optical mode at Γ is 90 cm⁻¹, moving the atoms mostly perpendicular to c, with 75% of its kinetic energy on Ba and 12% on Pt; and the lowest mode of the waves that double the cell, at L, is 48 cm⁻¹, moving the atoms mostly perpendicular to c, with 40% of its kinetic energy on Ba, 25% on Pt, 18% on Te and 17% on O. A mode can be low because its atoms are heavy, so these shares needn't show which atom is held most loosely.", "A separate calculation of its harmonic spectrum, by frozen waves, found no imaginary mode at its own wavevectors."]}, "run_times": {"this_property": ["Drawing of randomly displaced supercells: 2 s on 4 vCPUs (Intel Xeon).", "r²SCAN single point, 162 runs: from 5 s (27 atoms, 12 k-points) to 53 s (45 atoms, 12 k-points) on 4 vCPUs, summing to 44 min.", "r²SCAN DFPT permittivity and Born charges with their ground state (9 atoms, 5×5×5 k-mesh, further k-points of its own for the field's response): 14 s on 4 vCPUs (Intel Xeon 6975P-C).", "phono3py and FourPhonon, phonon Boltzmann transport with three-phonon scattering and randomly sampled four-phonon processes, after a fit of force constants to given forces (9 atoms, 1,089 three-phonon q-points): 4.3 min on 16 vCPUs (AMD EPYC).", "Together these used 4.1 vCPU-hours."]}}